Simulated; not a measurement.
{"formula": "C36H20Fe4O12P2S2", "space_group": "P-1", "property": "electric field gradients and quadrupole couplings", "method": {"name": "r²SCAN+rVV10", "program": "dft", "known_error": "In our tests on 74 crystals, 83 quadrupole couplings of various elements lay typically 10% from the measured ones, and within 25% four times in five, though small ones can be far off."}, "notes": ["The gradients are for atoms at rest. Vzz is the tensor's principal value of largest size. A coupling is the size of eQVzz/h, for the isotope's tabulated quadrupole moment Q (Stone, IAEA, INDC(NDS)-0833, 2021). A site's number counts its element's sites in the structure's order.", "Our tests had no ²H. Where water or a CH₃, NH₃ or NH₄ group turns, a measured coupling is an average, and can be far smaller.", "The remaining notes are on the crystal's structure and ground state.", "In a crystal of molecules, the gap in r²SCAN+rVV10 was typically 35 to 45% narrower than by G₀W₀ in our tests."], "caution": "Some of these results are doubtful; see the notes after them.", "values": {"sites": {"Fe1": {"Vzz_1e21_V_per_m2": 5.4, "asymmetry": 0.37}, "Fe2": {"Vzz_1e21_V_per_m2": 5.9, "asymmetry": 0.45}, "H1": {"Vzz_1e21_V_per_m2": 2.9, "asymmetry": 0.06, "isotope": "2H", "quadrupole_coupling_size_MHz": 0.2, "highest_NQR_line_MHz": 0.153}, "H2": {"Vzz_1e21_V_per_m2": 2.9, "asymmetry": 0.06, "isotope": "2H", "quadrupole_coupling_size_MHz": 0.2, "highest_NQR_line_MHz": 0.153}, "H3": {"Vzz_1e21_V_per_m2": 2.85, "asymmetry": 0.06, "isotope": "2H", "quadrupole_coupling_size_MHz": 0.197, "highest_NQR_line_MHz": 0.151}, "H4": {"Vzz_1e21_V_per_m2": 2.86, "asymmetry": 0.05, "isotope": "2H", "quadrupole_coupling_size_MHz": 0.198, "highest_NQR_line_MHz": 0.151}, "H5": {"Vzz_1e21_V_per_m2": 2.88, "asymmetry": 0.05, "isotope": "2H", "quadrupole_coupling_size_MHz": 0.199, "highest_NQR_line_MHz": 0.152}, "H6": {"Vzz_1e21_V_per_m2": 2.87, "asymmetry": 0.06, "isotope": "2H", "quadrupole_coupling_size_MHz": 0.198, "highest_NQR_line_MHz": 0.152}, "H7": {"Vzz_1e21_V_per_m2": 2.92, "asymmetry": 0.05, "isotope": "2H", "quadrupole_coupling_size_MHz": 0.202, "highest_NQR_line_MHz": 0.154}, "H8": {"Vzz_1e21_V_per_m2": 2.87, "asymmetry": 0.05, "isotope": "2H", "quadrupole_coupling_size_MHz": 0.198, "highest_NQR_line_MHz": 0.151}, "H9": {"Vzz_1e21_V_per_m2": 2.82, "asymmetry": 0.07, "isotope": "2H", "quadrupole_coupling_size_MHz": 0.195, "highest_NQR_line_MHz": 0.15}, "H10": {"Vzz_1e21_V_per_m2": 2.9, "asymmetry": 0.05, "isotope": "2H", "quadrupole_coupling_size_MHz": 0.2, "highest_NQR_line_MHz": 0.153}, "C1": {"Vzz_1e21_V_per_m2": 3.01, "asymmetry": 0.11}, "C2": {"Vzz_1e21_V_per_m2": -6.73, "asymmetry": 0.11}, "C3": {"Vzz_1e21_V_per_m2": 2.88, "asymmetry": 0.16}, "C4": {"Vzz_1e21_V_per_m2": 3.15, "asymmetry": 0.07}, "C5": {"Vzz_1e21_V_per_m2": -6.52, "asymmetry": 0.07}, "C6": {"Vzz_1e21_V_per_m2": 3.02, "asymmetry": 0.11}, "C7": {"Vzz_1e21_V_per_m2": 2.01, "asymmetry": 0.92}, "C8": {"Vzz_1e21_V_per_m2": -6.75, "asymmetry": 0.1}, "C9": {"Vzz_1e21_V_per_m2": 1.95, "asymmetry": 0.88}, "C10": {"Vzz_1e21_V_per_m2": 3.37, "asymmetry": 0.08}, "C11": {"Vzz_1e21_V_per_m2": -6.6, "asymmetry": 0.07}, "C12": {"Vzz_1e21_V_per_m2": 3.16, "asymmetry": 0.23}, "C13": {"Vzz_1e21_V_per_m2": 3.11, "asymmetry": 0.08}, "C14": {"Vzz_1e21_V_per_m2": -6.51, "asymmetry": 0.08}, "C15": {"Vzz_1e21_V_per_m2": 3.27, "asymmetry": 0.1}, "C16": {"Vzz_1e21_V_per_m2": -6.62, "asymmetry": 0.09}, "C17": {"Vzz_1e21_V_per_m2": 2.98, "asymmetry": 0.15}, "C18": {"Vzz_1e21_V_per_m2": 3.26, "asymmetry": 0.02}, "P": {"Vzz_1e21_V_per_m2": 3.98, "asymmetry": 0.13}, "O1": {"Vzz_1e21_V_per_m2": 1.52, "asymmetry": 0.86, "Vzz_axis": "at 88° to its shortest bond (to C)", "isotope": "17O", "quadrupole_coupling_size_MHz": 0.943, "highest_NQR_line_MHz": 0.255}, "O2": {"Vzz_1e21_V_per_m2": -0.84, "asymmetry": 0.94, "Vzz_axis": "at 13° to its shortest bond (to C)", "isotope": "17O", "quadrupole_coupling_size_MHz": 0.519, "highest_NQR_line_MHz": 0.139}, "O3": {"Vzz_1e21_V_per_m2": -1.56, "asymmetry": 0.97, "Vzz_axis": "towards a neighbouring C", "isotope": "17O", "quadrupole_coupling_size_MHz": 0.969, "highest_NQR_line_MHz": 0.258}, "O4": {"Vzz_1e21_V_per_m2": 1.3, "asymmetry": 0.85, "Vzz_axis": "at 88° to its shortest bond (to C)", "isotope": "17O", "quadrupole_coupling_size_MHz": 0.805, "highest_NQR_line_MHz": 0.218}, "O5": {"Vzz_1e21_V_per_m2": -0.99, "asymmetry": 0.69, "Vzz_axis": "towards a neighbouring C", "isotope": "17O", "quadrupole_coupling_size_MHz": 0.613, "highest_NQR_line_MHz": 0.171}, "O6": {"Vzz_1e21_V_per_m2": 1.37, "asymmetry": 0.82, "Vzz_axis": "at 88° to its shortest bond (to C)", "isotope": "17O", "quadrupole_coupling_size_MHz": 0.851, "highest_NQR_line_MHz": 0.232}, "S": {"Vzz_1e21_V_per_m2": 18.0, "asymmetry": 0.38, "isotope": "33S", "quadrupole_coupling_size_MHz": 30.3, "highest_NQR_line_MHz": 15.5}}}, "structure": {"cell": {"a": 9.884, "b": 10.387, "c": 11.236, "alpha": 103.37, "beta": 101.74, "gamma": 116.99}, "sites": [["Fe", "2i", 0.0935, 0.2197, 0.3824], ["Fe", "2i", 0.1902, 0.8874, 0.5966], ["H", "2i", -0.017, 0.0615, 0.891], ["H", "2i", 0.1037, 0.5958, 0.7439], ["H", "2i", 0.0936, 0.3173, 0.0601], ["H", "2i", 0.1319, 0.4688, 0.897], ["H", "2i", 0.229, 0.6115, 0.1366], ["H", "2i", 0.2816, 1.0163, 0.0688], ["H", "2i", 0.3071, 0.8872, 0.2199], ["H", "2i", 0.393, 0.5003, 0.1663], ["H", "2i", 0.4679, 0.1745, 0.9227], ["H", "2i", 0.4223, 0.5717, 0.9051], ["C", "2i", 0.1132, 0.1418, 0.9345], ["C", "2i", 0.1177, 0.7945, 0.4237], ["C", "2i", 0.1492, 0.6615, 0.8479], ["C", "2i", 0.1649, 0.5889, 0.9347], ["C", "2i", 0.1598, 0.3934, 0.353], ["C", "2i", 0.1761, 0.2861, 0.031], ["C", "2i", 0.1881, 0.8158, 0.8943], ["C", "2i", 0.2118, 0.3237, 0.5526], ["C", "2i", 0.2177, 0.1004, 0.8953], ["C", "2i", 0.2201, 0.6688, 0.0688], ["C", "2i", 0.2271, 0.177, 0.3263], ["C", "2i", 0.2485, 0.8966, 0.0297], ["C", "2i", 0.2634, 0.8233, 0.1158], ["C", "2i", 0.268, 0.7694, 0.6205], ["C", "2i", 0.3432, 0.3886, 0.0898], ["C", "2i", 0.3749, 0.0552, 0.6247], ["C", "2i", 0.3856, 0.2057, 0.9524], ["C", "2i", 0.4477, 0.3484, 0.0498], ["P", "2i", 0.1436, 0.9058, 0.7836], ["O", "2i", 0.0738, 0.7327, 0.3126], ["O", "2i", 0.2115, 0.5079, 0.3351], ["O", "2i", 0.2909, 0.392, 0.6612], ["O", "2i", 0.3183, 0.1507, 0.2952], ["O", "2i", 0.3208, 0.6935, 0.6345], ["O", "2i", 0.491, 0.1653, 0.6364], ["S", "2i", 0.0508, 0.0092, 0.5969]], "relaxed_in": "r²SCAN+rVV10", "starting_structure": "a measured one from the Crystallography Open Database"}, "ground_state": {"method": "r²SCAN+rVV10", "program": "dft", "energy_above_hull_meV_per_atom": 331, "magnetic_order": "none"}, "notes_on_the_results": {"notes": ["By Löwdin's projections, O1's p orbital along the axis of Vzz holds 1.47 electrons, and the two across it 1.54 each on average; O3's p orbital along the axis of Vzz holds 1.57 electrons, and the two across it 1.48 each on average; O6's p orbital along the axis of Vzz holds 1.48 electrons, and the two across it 1.54 each on average. These counts move charge from anions to cations, so they compare only between sites with like neighbours, and to about 0.03 electron. In our tests an imbalance of under 0.2 electron followed the gradient poorly.", "Where the asymmetry is near 1, Vzz's sign and axis say little.", "The remaining notes are on the crystal's structure and ground state.", "Its volume ends 8% smaller than in the measured structure from which it began. The calculation leaves out thermal and zero-point expansion."]}, "run_times": {"this_property": ["r²SCAN+rVV10 single point with electric field gradients (76 atoms, 48 k-points): 1.7 min on 16 vCPUs (Intel Xeon).", "r²SCAN+rVV10 single point (76 atoms, 48 k-points): 2.8 min on 16 vCPUs (Intel Xeon).", "Together these used 72 vCPU-minutes."]}}